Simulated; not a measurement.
{"material": "HfO2 with Sc on 12.5% of the cation sites and compensating vacancies on 3.12% of the O sites, as a (001) film at +2% biaxial strain", "series": ["HfO2 with 2n Sc on cation sites and n anion vacancies, in a cell of 32 formula units, as a (001) film at +2% strain: the number n changes", "Fluorite oxides with 4 Sc on cation sites and 2 anion vacancies, in a cell of 32 formula units, as a (001) film at +2% strain: the host changes", "HfO2 with 4 X on cation sites and 2 anion vacancies, in a cell of 32 formula units, as a (001) film at +2% strain: the element X changes", "HfO2 with 4 Sc on cation sites and 2 anion vacancies, in a cell of 32 formula units, as a (001) film: the strain changes"], "method": "Plane-wave PAW DFT in our DFT code, with static nuclei, in a neutral periodic cell of 32 formula units, Hf28Sc4O62. Structures were searched with the learned potential PET-MAD, which also proposed the steps, and relaxed on r²SCAN+rVV10's forces at the k-point (¼, ¼, ¼). Values in r²SCAN, PBEsol and LDA are each relaxed again in that functional, on its own lattice, and HSE06's are single points on the r²SCAN+rVV10 structures. Energies, gaps and charges are taken on four k-points that include Γ, after a search for lower electronic states, which also tries spin in the main method, and in the others if the gap is narrow. A gap is between the last filled and the first empty level there, a defect's included. The smooth cutoff is centred at 570 eV, or 510 eV in HSE06. The film is a bulk cell with no surfaces, whose plane is held at this strain from the same composition's stress-free polar phase (positive is tensile). It can stretch and shear out of that plane. The polar phase's long axis is a, its polar and spacer layers alternate along b, and its polar axis is c. Space groups are those of the pure oxides. The starting state was tested for a plateau by relaxing its atoms further, towards 0.001 eV/Å, and then its cell if they moved, and any fall of over 0.5 meV per formula unit was kept. The reversed states and any minimum on a route weren't tested so. The cations are in one fixed quasi-random arrangement. Coordinations are Hoppe's effective ones, with their weighted bond lengths. The dopants' and vacancies' sites aren't searched again in the reversed state, so it can differ in energy. Uniform reversal is a climbing elastic band on which the rows of anions along c are held in step, as is the ions' net shift along a and b. The atoms are otherwise free. A barrier is its top over the starting state. That top wasn't tested for a second unstable direction, so a lower way may lie beside it. The polarisation is half the charge that a reversal moves along c, by Berry phases. Those phases, and the images' and the reversed state's energies, are at (¼, ¼, ¼). The steepest slope is the field along c at which the band's own path would run downhill throughout. Nothing is relaxed in a field, so it only estimates the intrinsic coercive field. Real films switch by nuclei and moving walls, at lower fields. The free path holds no atoms, and its barrier depends on the cell's size. It was searched with PET-MAD, on which its way between the saddles rests. The other methods have only the saddle that is highest in the main one.", "known_errors": ["The checks against measurements give mean differences, for r²SCAN+rVV10 unless another method is named. Our marks were set beforehand. A value's is in brackets, and changes between compositions or stresses have to be within 50% of their size, with 80% going the right way.", "The polarisation by the tetragonal route, against spontaneous ones inferred from Y-doped HfO2 films: 12% off on 3 values (mark 20%). This met our marks.", "That polarisation, against √3 times the remanent one of (111) HfO2 films with Ce, Y or Zr: 2.1 times as large on 5 values (mark 20%); the changes are 46% off; 2 of 2 go the right way. This missed our marks. A remanent value counts only the part of a film that is polar and switches.", "The steepest slope of a uniform reversal's energy against its polarisation, on the route where it's least, against the coercive fields along c of (111) HfO2 films with Ce, Y or Zr: 7.7 times as large on 5 values (mark 50%). This missed our marks. Films switch by nuclei and moving walls.", "Barriers have no measured values. Other dopants weren't checked, nor the effects of vacancies or strain.", "VASP's r²SCAN+rVV10 differs by 4% on 22 barriers (of 74 meV per formula unit on average).", "In undoped crystals, on 24 barriers (of 106 meV per formula unit on average), the differences from the RPA are 5% for r²SCAN+rVV10, 7% for r²SCAN, 5% for PBEsol, 9% for LDA and 12% for HSE06.", "The free path is searched twice, the second time harder, and the lower sound one is kept. ", "Our DFT code warns that the Berry phases' mesh is coarse, but 2×2×4 k-points changed 15 polarisations by 0.3% at most.", "Another quasi-random arrangement of the dopants changed 48 uniform barriers by 11% on average, and 37 meV per formula unit at most."], "doubts": ["Some of these results are doubtful; see the notes after them."], "starting_state": {"r²SCAN+rVV10": {"a_b_c_A": [5.309, 5.13, 4.998], "angles_deg": [89.2, 89.9, 90.0], "volume_per_cation_site_A3": 34.02, "by_element": {"Sc": {"coordination": 5.8, "bond_A": 2.132, "bader_charge_e": 2.12}, "Hf": {"coordination": 6.5, "bond_A": 2.137, "bader_charge_e": 2.73}, "O": {"coordination": 3.4, "bond_A": 2.137, "bader_charge_e": -1.37}}, "mean_anion_shifts_from_fluorite_A": {"tetragonal_along_a": 0.346, "polar_along_c": 0.269, "antipolar_along_c": 0.278}, "mean_stress_in_the_plane_GPa": 8.3}, "gap_eV": {"r²SCAN+rVV10": 4.35, "HSE06": 5.46}}, "uniform_reversal": {"by the tetragonal structure": {"motion": "The threefold oxygens go back through their fluorite sites, and the same layers end polar.", "barrier_meV_per_formula_unit": {"r²SCAN+rVV10": 73.6, "LDA": 76.6, "HSE06": 70.0}, "polarisation_uC_per_cm2": {"r²SCAN+rVV10": 43.2, "r²SCAN": 40.9, "PBEsol": 43.7, "LDA": 46.9}, "steepest_slope_as_a_field_there_and_back_MV_per_cm": {"r²SCAN+rVV10": [28.1, 10.8], "LDA": [27.5, 11.4]}, "reversed_state's_energy_meV_per_formula_unit": {"r²SCAN+rVV10": 39.0, "r²SCAN": 37.8, "PBEsol": 36.5, "LDA": 37.9}, "no_field": "In r²SCAN and PBEsol the band takes another way, or is too irregular for one.", "r²SCAN+rVV10": {"tetragonal_minimum": "a distorted one, in which only 19% of the Hf and Zr that could have eight bonds keep them", "anions'_mean_travel_against_the_cations_A": 0.504, "effective_charge_of_an_anion_over_that_travel_e": -1.88, "images": {"charge_switched_uC_per_cm2": [0.0, 6.2, 15.9, 27.2, 32.9, 37.7, 40.5, 43.1, 46.8, 52.0, 57.3, 63.9, 73.3, 82.3, 86.5], "energy_meV_per_formula_unit": [0.0, 8.4, 25.6, 33.5, 29.2, 20.4, 16.4, 27.1, 49.0, 64.0, 70.1, 73.7, 64.1, 44.9, 39.0], "largest_force_left_eV_per_A": 0.06}}, "top": {"r²SCAN+rVV10": {"a_b_c_A": [5.309, 5.13, 5.024], "angles_deg": [89.6, 88.1, 90.0], "volume_per_cation_site_A3": 34.19, "by_element": {"Sc": {"coordination": 6.0, "bond_A": 2.147, "bader_charge_e": 2.13}, "Hf": {"coordination": 6.0, "bond_A": 2.116, "bader_charge_e": 2.72}, "O": {"coordination": 3.1, "bond_A": 2.12, "bader_charge_e": -1.37}}, "mean_anion_shifts_from_fluorite_A": {"tetragonal_along_a": 0.33, "polar_along_c": -0.1, "antipolar_along_c": -0.1}, "mean_stress_in_the_plane_GPa": 6.5}, "gap_eV": {"r²SCAN+rVV10": 4.42, "HSE06": 5.54}}}, "with the layers changing roles": {"motion": "The spacer layers turn polar as the polar ones turn into spacers. Halfway is the Pbcn structure, or the tetragonal one where the antipolar shift vanishes.", "barrier_meV_per_formula_unit": {"r²SCAN+rVV10": 33.8, "r²SCAN": 26.7, "PBEsol": 28.3, "LDA": 37.2, "HSE06": 28.9}, "polarisation_uC_per_cm2": {"r²SCAN+rVV10": 44.6, "r²SCAN": 41.8, "PBEsol": 44.3, "LDA": 48.2}, "steepest_slope_as_a_field_there_and_back_MV_per_cm": {"r²SCAN+rVV10": [21.4, 14.8], "r²SCAN": [22.2, 15.1], "PBEsol": [22.6, 15.9], "LDA": [23.2, 16.3]}, "reversed_state's_energy_meV_per_formula_unit": {"r²SCAN+rVV10": 26.2, "r²SCAN": 24.3, "PBEsol": 24.2, "LDA": 27.1}, "antipolar_shift_near_halfway_A": {"r²SCAN+rVV10": 0.29, "r²SCAN": 0.29, "PBEsol": 0.29, "LDA": 0.29}, "r²SCAN+rVV10": {"note": "A structure on the way lies below both polar states, so they're only metastable against it.", "anions'_mean_travel_against_the_cations_A": 0.522, "effective_charge_of_an_anion_over_that_travel_e": -1.88, "images": {"charge_switched_uC_per_cm2": [0.0, 5.0, 10.6, 12.9, 20.5, 28.9, 35.7, 39.6, 44.0, 49.0, 53.4, 55.9, 60.8, 66.5, 72.3, 79.9, 84.2, 89.3], "energy_meV_per_formula_unit": [0.0, 5.3, 14.9, 11.1, 14.2, 13.6, 3.8, -4.6, -12.0, -26.1, -34.0, -21.4, -5.9, 8.9, 23.1, 33.8, 30.5, 26.2], "largest_force_left_eV_per_A": 0.07}}, "top": {"r²SCAN+rVV10": {"a_b_c_A": [5.309, 5.13, 5.027], "angles_deg": [90.3, 86.8, 90.0], "volume_per_cation_site_A3": 34.17, "by_element": {"Sc": {"coordination": 6.0, "bond_A": 2.132, "bader_charge_e": 2.12}, "Hf": {"coordination": 6.3, "bond_A": 2.12, "bader_charge_e": 2.72}, "O": {"coordination": 3.3, "bond_A": 2.123, "bader_charge_e": -1.37}}, "mean_anion_shifts_from_fluorite_A": {"tetragonal_along_a": 0.364, "polar_along_c": -0.197, "antipolar_along_c": 0.253}, "mean_stress_in_the_plane_GPa": 4.7}, "gap_eV": {"r²SCAN+rVV10": 3.56, "HSE06": 4.7}}}, "across the cation planes": {"motion": "The threefold oxygens go on through a plane of cations, by the Pbcm structure. That moves charge the opposite way to the other two routes.", "barrier_meV_per_formula_unit": {"r²SCAN+rVV10": 164.0, "r²SCAN": 176.6, "PBEsol": 160.6, "LDA": 156.1, "HSE06": 192.3}, "polarisation_uC_per_cm2": {"r²SCAN+rVV10": 69.4, "r²SCAN": 70.9, "PBEsol": 68.8, "LDA": 67.8}, "steepest_slope_as_a_field_there_and_back_MV_per_cm": {"r²SCAN+rVV10": [16.3, 17.1], "r²SCAN": [16.8, 18.1], "PBEsol": [16.1, 17.5], "LDA": [16.4, 17.5]}, "reversed_state's_energy_meV_per_formula_unit": {"r²SCAN+rVV10": 12.9, "r²SCAN": 12.5, "PBEsol": 12.0, "LDA": 12.6}, "r²SCAN+rVV10": {"anions'_mean_travel_against_the_cations_A": 0.735, "effective_charge_of_an_anion_over_that_travel_e": -2.07, "images": {"charge_switched_uC_per_cm2": [0.0, 7.0, 16.8, 30.9, 48.8, 70.9, 88.3, 105.8, 120.4, 131.1, 138.8], "energy_meV_per_formula_unit": [0.0, 13.8, 47.2, 92.4, 140.2, 163.7, 149.7, 107.2, 56.1, 22.5, 12.9], "largest_force_left_eV_per_A": 0.04}}, "top": {"r²SCAN+rVV10": {"a_b_c_A": [5.309, 5.13, 4.89], "angles_deg": [93.4, 90.0, 90.0], "volume_per_cation_site_A3": 33.23, "by_element": {"Sc": {"coordination": 5.4, "bond_A": 2.128, "bader_charge_e": 2.11}, "Hf": {"coordination": 6.3, "bond_A": 2.131, "bader_charge_e": 2.71}, "O": {"coordination": 3.2, "bond_A": 2.123, "bader_charge_e": -1.36}}, "mean_anion_shifts_from_fluorite_A": {"tetragonal_along_a": 0.33, "polar_along_c": 0.629, "antipolar_along_c": 0.628}, "mean_stress_in_the_plane_GPa": 8.2}, "gap_eV": {"r²SCAN+rVV10": 3.86, "HSE06": 4.98}}}}, "easiest_uniform_route": {"r²SCAN+rVV10": "with the layers changing roles", "LDA": "with the layers changing roles", "HSE06": "with the layers changing roles"}, "lowest_free_path_found": {"search": "PET-MAD relaxed 14 paths, towards 3 reversed states. The one that was kept, by its r²SCAN+rVV10 top, began as the route across the cation planes, taken by single rows of oxygen. It has 5 high summits in PET-MAD, of which r²SCAN+rVV10 refined 1.", "barrier_meV_per_formula_unit": {"r²SCAN+rVV10": 23.9, "r²SCAN": 24.3, "PBEsol": 23.1, "LDA": 24.3, "HSE06": 25.1}, "PET-MAD": {"deepest_well_on_the_way_under_both_polar_states_meV_per_formula_unit": 71}, "r²SCAN+rVV10": {"barrier_eV_per_cell": 0.76, "barrier_over_the_lowest_uniform_one": 0.71, "rows_of_oxygen_at_the_top": {"under a fifth of the way": 7, "on their way": 1, "over four fifths of the way": 0}}, "top": {"r²SCAN+rVV10": {"a_b_c_A": [5.309, 5.13, 5.004], "angles_deg": [90.4, 91.0, 90.0], "volume_per_cation_site_A3": 34.06, "by_element": {"Sc": {"coordination": 5.7, "bond_A": 2.127, "bader_charge_e": 2.12}, "Hf": {"coordination": 6.5, "bond_A": 2.136, "bader_charge_e": 2.73}, "O": {"coordination": 3.3, "bond_A": 2.135, "bader_charge_e": -1.37}}, "mean_anion_shifts_from_fluorite_A": {"tetragonal_along_a": 0.352, "polar_along_c": 0.308, "antipolar_along_c": 0.323}, "mean_stress_in_the_plane_GPa": 8.8}, "gap_eV": {"r²SCAN+rVV10": 4.21, "HSE06": 5.37}}}, "changes": {"from": "HfO2 with Sc on 12.5% of the cation sites and compensating vacancies on 3.12% of the O sites, as a (001) film at 0% biaxial strain", "the barrier to uniform reversal by the tetragonal structure, in meV per formula unit": {"r²SCAN+rVV10": 14.6, "LDA": 22.5, "HSE06": 13.2, "methods_agree_on_the_sign": "yes among these, but there is no value in r²SCAN and PBEsol"}, "the barrier to uniform reversal with the layers changing roles, in meV per formula unit": "Not compared, as the two cases' bands pass by different structures halfway.", "the barrier to uniform reversal across the cation planes, in meV per formula unit": {"r²SCAN+rVV10": 5.9, "r²SCAN": 10.0, "PBEsol": 5.8, "LDA": -0.2, "HSE06": 12.3, "methods_agree_on_the_sign": "too close to tell"}, "the barrier on the lowest free path found, in meV per formula unit": {"r²SCAN+rVV10": -2.8, "r²SCAN": 5.7, "PBEsol": 6.3, "LDA": -1.2, "HSE06": 6.3, "methods_agree_on_the_sign": "no", "note": "The other case's record lists a doubt on this."}, "the polarisation that reverses by the tetragonal structure, in μC/cm²": {"r²SCAN+rVV10": 0.2, "r²SCAN": -0.9, "PBEsol": 0.1, "LDA": 1.7, "methods_agree_on_the_sign": "no"}, "the polarisation that reverses across the cation planes, in μC/cm²": {"r²SCAN+rVV10": -1.0, "r²SCAN": 0.0, "PBEsol": -1.0, "LDA": -2.3, "methods_agree_on_the_sign": "too close to tell"}}, "r²SCAN+rVV10_structure_at_the_top_with_the_layers_changing_roles": {"cell_A": [[10.617, 0.0, 0.0], [0.0, 10.26, 0.0], [0.553, -0.048, 10.038]], "fractional_positions": {"Sc": "0.0143 0.0005 0.0386; 0.2320 0.4928 0.2862; 0.5085 0.4852 0.5307; 0.4920 0.7256 0.7477", "Hf": "0.0063 0.9881 0.5296; 0.9820 0.2552 0.2832; 0.9828 0.2421 0.7738; 0.0230 0.4846 0.0359; 0.0061 0.4882 0.5311; 0.9856 0.7533 0.2770; 0.9801 0.7407 0.7677; 0.2324 0.0005 0.2732; 0.2412 0.0312 0.7405; 0.2716 0.2653 0.0397; 0.2582 0.2747 0.5276; 0.2345 0.5135 0.7737; 0.2765 0.7352 0.0570; 0.2603 0.7608 0.5307; 0.5373 0.0019 0.0487; 0.5108 0.9880 0.5368; 0.4839 0.2577 0.2861; 0.4812 0.2511 0.7796; 0.5250 0.4843 0.0389; 0.4875 0.7534 0.2865; 0.7380 0.9924 0.2876; 0.7281 0.0013 0.7746; 0.7759 0.2636 0.0367; 0.7556 0.2648 0.5345; 0.7326 0.4973 0.2834; 0.7230 0.5023 0.7755; 0.7772 0.7594 0.0346; 0.7574 0.7604 0.5339", "O": "0.1825 0.0972 0.1103; 0.0621 0.0898 0.3531; 0.1565 0.1134 0.5938; 0.0783 0.0904 0.8533; 0.1150 0.3518 0.1589; 0.1278 0.3576 0.4116; 0.1071 0.3692 0.6638; 0.1681 0.3809 0.9122; 0.1818 0.5840 0.1131; 0.0624 0.5966 0.3629; 0.1534 0.6105 0.6155; 0.0718 0.6038 0.8666; 0.1238 0.8514 0.1435; 0.1350 0.8637 0.4091; 0.1137 0.8720 0.6709; 0.4345 0.1584 0.1160; 0.3146 0.1555 0.3617; 0.3974 0.1380 0.6249; 0.3211 0.1483 0.8715; 0.3702 0.3939 0.1625; 0.3838 0.3884 0.4123; 0.3539 0.3834 0.6670; 0.4113 0.3789 0.9150; 0.4374 0.6539 0.1123; 0.3121 0.6669 0.3507; 0.3978 0.6374 0.6077; 0.3140 0.6872 0.8661; 0.3744 0.8972 0.1421; 0.3878 0.8902 0.4147; 0.3636 0.8860 0.6742; 0.6843 0.0981 0.1182; 0.5646 0.0943 0.3648; 0.6588 0.1052 0.6153; 0.5638 0.0934 0.8657; 0.6207 0.3555 0.1618; 0.6351 0.3600 0.4091; 0.6070 0.3605 0.6612; 0.6599 0.3663 0.9121; 0.6850 0.5948 0.1098; 0.5665 0.5959 0.3594; 0.6519 0.6115 0.6203; 0.5622 0.5905 0.8654; 0.6208 0.8580 0.1651; 0.6352 0.8611 0.4123; 0.6112 0.8649 0.6601; 0.6595 0.8762 0.9182; 0.9281 0.1589 0.1151; 0.8147 0.1555 0.3654; 0.9122 0.1490 0.6101; 0.8215 0.1451 0.8660; 0.8677 0.3959 0.1602; 0.8810 0.3924 0.4096; 0.8557 0.3887 0.6610; 0.9148 0.3715 0.9131; 0.9338 0.6518 0.1127; 0.8139 0.6593 0.3598; 0.9063 0.6470 0.6067; 0.8175 0.6496 0.8601; 0.8660 0.8925 0.1600; 0.8844 0.8907 0.4077; 0.8590 0.8887 0.6586; 0.9298 0.8653 0.9139"}}, "notes_on_the_results": {"doubts": ["In r²SCAN the band by the tetragonal structure settled on another way than in r²SCAN+rVV10, so its top (68.9 meV per formula unit) isn't counted as this route's barrier.", "In PBEsol the band by the tetragonal structure settled on another way than in r²SCAN+rVV10, so its top (69.9 meV per formula unit) isn't counted as this route's barrier.", "In r²SCAN+rVV10 the band with the layers changing roles passes through a structure 34 meV per formula unit below both polar states. The barrier that is given counts from the start, and the climb out of that structure is larger.", "On the route across the cation planes, in r²SCAN+rVV10, r²SCAN, PBEsol and LDA, an atom ends on another site than its own, as when it fills a vacancy. That hop is part of the route's energies and of the charge that it moves.", "In PET-MAD the free path passes through a structure 71 meV per formula unit below both polar states. The barrier that is given counts from the start, and the climb out of that structure is larger."]}, "run_times": ["tighter r²SCAN+rVV10 relaxations of the phases in our DFT code, 6 runs (94 atoms): 62 to 110 s each on 8 vCPUs (AMD EPYC 9755, Intel Xeon, Intel Xeon 6975P-C).", "one route's r²SCAN+rVV10 relaxations and elastic bands in our DFT code, with starts and steps from PET-MAD, 4 runs (94 atoms): 947 to 2,786 s each on 8 vCPUs (AMD EPYC 9755).", "a search for paths with PET-MAD, and its r²SCAN+rVV10 saddles in our DFT code, 2 runs (94 atoms): 1,727 to 2,711 s each on 16 vCPUs (AMD EPYC 9755).", "r²SCAN+rVV10 single points in our DFT code, with a search for lower electronic states and Bader charges (94 atoms): 3,004 s on 8 vCPUs (AMD EPYC 9755).", "the phases, bands and saddle relaxed again in r²SCAN, in our DFT code, with steps from PET-MAD (94 atoms): 5,546 s on 8 vCPUs (AMD EPYC 9755).", "tighter r²SCAN relaxations of the phases in our DFT code (94 atoms): 261 s on 8 vCPUs (AMD EPYC 9755).", "r²SCAN single points in our DFT code, with a search for lower electronic states (94 atoms): 1,253 s on 8 vCPUs (AMD EPYC 9755).", "the phases, bands and saddle relaxed again in PBEsol, in our DFT code, with steps from PET-MAD (94 atoms): 2,731 s on 8 vCPUs (AMD EPYC 9755).", "tighter PBEsol relaxations of the phases in our DFT code (94 atoms): 262 s on 8 vCPUs (AMD EPYC 9755).", "PBEsol single points in our DFT code, with a search for lower electronic states (94 atoms): 208 s on 8 vCPUs (AMD EPYC 9755).", "the phases, bands and saddle relaxed again in LDA, in our DFT code, with steps from PET-MAD (94 atoms): 2,568 s on 8 vCPUs (AMD EPYC 9755).", "tighter LDA relaxations of the phases in our DFT code (94 atoms): 254 s on 8 vCPUs (AMD EPYC 9755).", "LDA single points in our DFT code, with a search for lower electronic states (94 atoms): 270 s on 8 vCPUs (AMD EPYC 9755).", "HSE06 single points in our DFT code, with a search for lower electronic states (94 atoms): 78 s on one H100.", "r²SCAN+rVV10 single points in our DFT code, with a search for lower electronic states and Berry phases (94 atoms): 2,989 s on 8 vCPUs (AMD EPYC 9755).", "r²SCAN single points in our DFT code, with a search for lower electronic states and Berry phases (94 atoms): 4,799 s on 8 vCPUs (AMD EPYC 9755).", "PBEsol single points in our DFT code, with a search for lower electronic states and Berry phases (94 atoms): 998 s on 8 vCPUs (AMD EPYC 9755).", "LDA single points in our DFT code, with a search for lower electronic states and Berry phases (94 atoms): 805 s on 8 vCPUs (AMD EPYC 9755)."]}